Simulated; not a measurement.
{"material": "amorphous Nb₀.₇Zr₀.₃O₂.₃₅ on InGaAs₂", "family": "amorphous insulators on silicon, germanium and other cubic channels", "design": {"channel": "InGaAs2", "host": "Nb", "guest": "Zr", "share": 0.3, "nitrogen": 0}, "what": "one periodic stack of amorphous Nb₀.₇Zr₀.₃O₂.₃₅ and InGaAs₂(001), with two interfaces", "formula": "Ga24In24Nb28Zr12As40O106", "method": "A stack is periodic, with two abrupt interfaces on InGaAs₂(001), and has no native oxide, interlayer, hydrogen or fixed charge. Both of the channel's faces end in Ga and In. The insulator has just enough extra anions to take the electrons of the faces' cut bonds. The channel is an unstrained, ordered cell of eight atoms, and not a random alloy. The insulator was melted and quenched between the faces by the learned potential PET-MAD, with every mass set to 25 u, under restraints that keep the channel whole, its back bonds free of anions, the anions apart and the film unpolarised. Then r²SCAN relaxed it for up to about eight steps at one k-point, with the channel's inner planes held, and lined up the two sides by the potentials at their atoms. The insulator's edges are medians over 6 cells of the glass alone, which PET-MAD quenched and r²SCAN relaxed. They are from PBE0 with 1/ε∞ of exact exchange, in one snapshot of PET-MAD's zero-point and 300 K vibrations. The channel's edges are HSE06's at r²SCAN's lattice, with the valence edge raised as spin–orbit coupling raises r²SCAN's. The code is our DFT code, but for the channel's lattice and spin–orbit shift and the glass's ε∞, which are VASP's.", "check_against_measurements": {"summary": "This method failed its check, against internal photoemission from one group on 12 channels and photoemission from seven groups on silicon. Between channels, a change in the insulator's conduction edge over the channel's valence edge was 0.68 eV off (root mean square), where 0.5 was allowed and predicting no change gives 0.70. A change of insulator was 0.69 eV off for electrons, against 0.64, and 0.87 for holes, against 0.92. Without silica, both were about twice as far off as predicting no change. Against internal photoemission, the conduction edges of insulators other than silica lay 0.5 eV too low on silicon, on average, and 0.5 eV too high on germanium. Barriers for holes were 0.7 eV too high on average, and Al₂O₃'s and HfO₂'s on silicon 0.9 to 2.3 eV too high. Nine of the alloy channels weren't compared, SiGe among them. The channel's gap, which the barrier for electrons subtracts, is unchecked, as are the density, the permittivity and the bonds.", "properties": {}}, "caveats": ["The potential feels no long-range field, and it sets where the ions near the interface end up, and so the interface's dipole. Melting eight pairs again in r²SCAN moved their mean barriers by up to 0.7 eV, and the standard errors leave that out.", "A stack has a gap if r²SCAN gives it over 0.3 eV at its one k-point. The others are averaged in, and the mean is unsound if they are the majority.", "By our own rule, a cell is partly crystallised if its cations' strongest Bragg peak is over half a perfect crystal's. Glassy ones have 0.15 to 0.4 of it, and some lie between.", "The hybrid's gaps of these glasses can miss those of real films by about 2 eV either way. Silica's is 9.9 eV against a measured 8.9 (Afanas'ev and Stesmans, 2000)."], "this_stack": {"electron_barrier_ev": 0.784, "hole_barrier_ev": 4.011, "r2scan_gap_at_one_k_point_ev": 0.991}, "mean_of_all_stacks": {"electron_barrier_ev": 1.512, "hole_barrier_ev": 3.283, "percent_with_a_gap": 100.0}, "partly_crystallised": false, "strongest_bragg_peak_of_the_cations": 0.227, "mean_atom_of_the_channel_faces": {"bonds_to_insulator_anions": 2.375, "bonds_to_insulator_cations": 0.125, "bonds_along_the_face": 0.0, "share_with_under_four_bonds": 0.0}, "largest_force_left_ev_angstrom": 0.115, "quench_ps": 13.8, "structure_from_learned_potential": {"lattice_angstrom": [[11.782, 0.0, 0.0], [0.0, 11.782, 0.0], [0.0, 0.0, 35.906]], "sites_fractional": [["Ga", 0.0188, 0.0179, 0.4015], ["In", 0.2321, 0.2517, 0.4124], ["Ga", 0.938, 0.5084, 0.4135], ["In", 0.2867, 0.8083, 0.4271], ["Ga", 0.5075, 0.0299, 0.4038], ["In", 0.741, 0.2637, 0.4068], ["Ga", 0.5025, 0.4942, 0.404], ["In", 0.728, 0.7405, 0.4181], ["As", 0.097, 0.3814, 0.3718], ["As", 0.3754, 0.1411, 0.366], ["As", 0.1305, 0.8692, 0.3718], ["As", 0.3808, 0.6422, 0.3756], ["As", 0.6178, 0.3812, 0.3612], ["As", 0.8814, 0.1327, 0.3686], ["As", 0.6153, 0.8783, 0.3715], ["As", 0.8725, 0.6459, 0.3676], ["Ga", 0.0059, 0.255, 0.328], ["In", 0.2517, 0.0011, 0.3279], ["Ga", 0.0063, 0.7531, 0.3283], ["In", 0.247, 0.5015, 0.3326], ["Ga", 0.4984, 0.2509, 0.3258], ["In", 0.7501, 0.9979, 0.3288], ["Ga", 0.4985, 0.7496, 0.3299], ["In", 0.7576, 0.5089, 0.3256], ["As", 0.1151, 0.125, 0.2871], ["As", 0.385, 0.375, 0.2871], ["As", 0.1151, 0.625, 0.2871], ["As", 0.385, 0.875, 0.2871], ["As", 0.6151, 0.125, 0.2871], ["As", 0.885, 0.375, 0.2871], ["As", 0.6151, 0.625, 0.2871], ["As", 0.885, 0.875, 0.2871], ["Ga", 0.0, 0.0, 0.2461], ["In", 0.25, 0.25, 0.2461], ["Ga", 0.0, 0.5, 0.2461], ["In", 0.25, 0.75, 0.2461], ["Ga", 0.5, 0.0, 0.2461], ["In", 0.75, 0.25, 0.2461], ["Ga", 0.5, 0.5, 0.2461], ["In", 0.75, 0.75, 0.2461], ["As", 0.1151, 0.375, 0.2051], ["As", 0.385, 0.125, 0.2051], ["As", 0.1151, 0.875, 0.2051], ["As", 0.385, 0.625, 0.2051], ["As", 0.6151, 0.375, 0.2051], ["As", 0.885, 0.125, 0.2051], ["As", 0.6151, 0.875, 0.2051], ["As", 0.885, 0.625, 0.2051], ["Ga", 0.0, 0.25, 0.1641], ["In", 0.25, 0.0, 0.1641], ["Ga", 0.0, 0.75, 0.1641], ["In", 0.25, 0.5, 0.1641], ["Ga", 0.5, 0.25, 0.1641], ["In", 0.75, 0.0, 0.1641], ["Ga", 0.5, 0.75, 0.1641], ["In", 0.75, 0.5, 0.1641], ["As", 0.1151, 0.125, 0.123], ["As", 0.385, 0.375, 0.123], ["As", 0.1151, 0.625, 0.123], ["As", 0.385, 0.875, 0.123], ["As", 0.6151, 0.125, 0.123], ["As", 0.885, 0.375, 0.123], ["As", 0.6151, 0.625, 0.123], ["As", 0.885, 0.875, 0.123], ["Ga", 0.9949, 0.0011, 0.0827], ["In", 0.2469, 0.2608, 0.0828], ["Ga", 0.9985, 0.4999, 0.08], ["In", 0.247, 0.752, 0.0817], ["Ga", 0.5028, 0.0021, 0.0816], ["In", 0.751, 0.2499, 0.0801], ["Ga", 0.494, 0.5048, 0.0826], ["In", 0.7495, 0.7478, 0.0823], ["As", 0.112, 0.3685, 0.0395], ["As", 0.3901, 0.1388, 0.0422], ["As", 0.106, 0.8734, 0.041], ["As", 0.3748, 0.6243, 0.0395], ["As", 0.6194, 0.3944, 0.0426], ["As", 0.8736, 0.1041, 0.0389], ["As", 0.6135, 0.8746, 0.0406], ["As", 0.8921, 0.6364, 0.0418], ["Ga", 0.9659, 0.2167, 0.9908], ["In", 0.2122, 0.0441, 0.0137], ["Ga", 0.0372, 0.7679, 0.983], ["In", 0.2466, 0.4946, 0.9962], ["Ga", 0.4982, 0.279, 0.0043], ["In", 0.7891, 0.9261, 0.9969], ["Ga", 0.4978, 0.7471, 0.0016], ["In", 0.713, 0.5628, 0.0042], ["O", 0.4218, 0.942, 0.4376], ["Zr", 0.4989, 0.9011, 0.5766], ["Nb", 0.2366, 0.0176, 0.8496], ["O", 0.1001, 0.4293, 0.6122], ["Nb", 0.0908, 0.023, 0.4761], ["O", 0.2653, 0.2571, 0.6325], ["O", 0.3129, 0.41, 0.7942], ["O", 0.3042, 0.01, 0.8958], ["O", 0.3048, 0.4078, 0.8648], ["O", 0.4243, 0.6097, 0.7941], ["O", 0.3358, 0.9275, 0.8239], ["O", 0.6796, 0.0064, 0.6742], ["O", 0.2464, 0.0026, 0.9588], ["O", 0.1159, 0.307, 0.7672], ["Nb", 0.7117, 0.1513, 0.9419], ["O", 0.245, 0.6078, 0.6515], ["O", 0.3579, 0.1912, 0.9327], ["O", 0.225, 0.0296, 0.667], ["Zr", 0.8525, 0.1582, 0.6872], ["O", 0.8393, 0.6055, 0.448], ["O", 0.4198, 0.9366, 0.5324], ["O", 0.8535, 0.8909, 0.6238], ["Zr", 0.3799, 0.0273, 0.4875], ["O", 0.675, 0.2025, 0.8153], ["O", 0.7252, 0.5812, 0.5119], ["O", 0.3443, 0.1942, 0.4574], ["O", 0.4586, 0.1631, 0.8488], ["O", 0.1288, 0.8238, 0.6889], ["Nb", 0.5982, 0.1276, 0.6346], ["O", 0.5238, 0.1161, 0.4897], ["Nb", 0.9868, 0.4386, 0.6497], ["O", 0.4551, 0.1669, 0.663], ["O", 0.4036, 0.4148, 0.6667], ["O", 0.4941, 0.6088, 0.6093], ["O", 0.9607, 0.1107, 0.5749], ["O", 0.1686, 0.2981, 0.5474], ["O", 0.4042, 0.8165, 0.9654], ["Nb", 0.3282, 0.6521, 0.6081], ["Zr", 0.7365, 0.3454, 0.637], ["Zr", 0.0818, 0.9862, 0.7028], ["O", 0.2632, 0.4924, 0.9357], ["Nb", 0.7775, 0.8834, 0.6699], ["O", 0.6115, 0.2573, 0.6066], ["Zr", 0.1702, 0.477, 0.5597], ["O", 0.7042, 0.0011, 0.9514], ["O", 0.2254, 0.9348, 0.4682], ["Zr", 0.8255, 0.9993, 0.5829], ["O", 0.4836, 0.4561, 0.7339], ["O", 0.2555, 0.6656, 0.4628], ["O", 0.0301, 0.1683, 0.6922], ["O", 0.6647, 0.4921, 0.656], ["O", 0.8594, 0.1885, 0.9526], ["Nb", 0.1966, 0.3213, 0.8137], ["Nb", 0.2816, 0.2916, 0.5033], ["Zr", 0.7301, 0.7603, 0.5203], ["O", 0.0533, 0.6088, 0.9763], ["O", 0.9108, 0.9928, 0.6853], ["O", 0.9739, 0.9581, 0.4498], ["O", 0.9813, 0.7381, 0.8083], ["O", 0.6055, 0.7895, 0.5545], ["O", 0.4993, 0.3486, 0.8987], ["Nb", 0.5857, 0.6267, 0.6506], ["Nb", 0.6571, 0.1399, 0.7691], ["O", 0.2646, 0.1287, 0.5176], ["O", 0.4526, 0.038, 0.6125], ["O", 0.9363, 0.3712, 0.9892], ["Zr", 0.1477, 0.4731, 0.8925], ["Nb", 0.291, 0.8608, 0.9342], ["O", 0.5473, 0.3976, 0.8282], ["O", 0.6756, 0.184, 0.8915], ["O", 0.5518, 0.807, 0.8256], ["O", 0.4484, 0.3737, 0.4312], ["Zr", 0.1372, 0.664, 0.6966], ["O", 0.0945, 0.398, 0.8417], ["O", 0.6763, 0.7601, 0.6511], ["O", 0.279, 0.4638, 0.5171], ["O", 0.1235, 0.1111, 0.4284], ["O", 0.3097, 0.2602, 0.7147], ["O", 0.6166, 0.5697, 0.4343], ["O", 0.192, 0.3018, 0.9148], ["O", 0.3838, 0.8018, 0.6052], ["Zr", 0.3886, 0.7553, 0.8379], ["Zr", 0.4799, 0.2972, 0.7021], ["O", 0.1319, 0.3828, 0.6822], ["O", 0.3983, 0.3708, 0.9764], ["O", 0.4307, 0.6042, 0.8637], ["O", 0.4357, 0.3138, 0.5095], ["Nb", 0.6265, 0.8226, 0.7814], ["O", 0.1118, 0.0973, 0.8887], ["O", 0.5357, 0.2114, 0.7486], ["O", 0.5425, 0.7361, 0.7491], ["O", 0.0794, 0.5486, 0.5178], ["O", 0.3124, 0.4714, 0.5986], ["O", 0.1674, 0.0881, 0.7388], ["O", 0.1069, 0.1597, 0.9743], ["O", 0.2801, 0.6202, 0.7277], ["O", 0.0949, 0.9795, 0.5294], ["Nb", 0.1051, 0.747, 0.8395], ["O", 0.8244, 0.8907, 0.5428], ["O", 0.786, 0.1606, 0.634], ["O", 0.4838, 0.6461, 0.688], ["O", 0.1176, 0.9043, 0.85], ["O", 0.7739, 0.7722, 0.785], ["Nb", 0.2633, 0.4095, 0.6452], ["O", 0.319, 0.7896, 0.887], ["Nb", 0.308, 0.1012, 0.6315], ["O", 0.9069, 0.8341, 0.9701], ["O", 0.2141, 0.0819, 0.5902], ["O", 0.0129, 0.6657, 0.7372], ["Nb", 0.5689, 0.2537, 0.8582], ["O", 0.0038, 0.5821, 0.6673], ["O", 0.6525, 0.3498, 0.4696], ["O", 0.0511, 0.1651, 0.5], ["Nb", 0.102, 0.1253, 0.5506], ["O", 0.8195, 0.8037, 0.7136], ["Nb", 0.7273, 0.5051, 0.4661], ["O", 0.6042, 0.2199, 0.9719], ["O", 0.6986, 0.8028, 0.4707], ["Nb", 0.4323, 0.6004, 0.7395], ["O", 0.5892, 0.1619, 0.4227], ["O", 0.7846, 0.1602, 0.7395], ["Nb", 0.4173, 0.4827, 0.8318], ["Nb", 0.9246, 0.7781, 0.7572], ["O", 0.224, 0.1668, 0.8258], ["O", 0.0669, 0.5394, 0.4394], ["Nb", 0.1752, 0.537, 0.4758], ["O", 0.8775, 0.3328, 0.676], ["O", 0.6287, 0.9801, 0.7697], ["Nb", 0.9432, 0.4994, 0.9603], ["O", 0.6529, 0.0146, 0.5939], ["O", 0.0037, 0.9083, 0.7498], ["O", 0.1069, 0.6348, 0.8757], ["O", 0.2067, 0.3677, 0.4613], ["Nb", 0.5168, 0.2591, 0.464], ["O", 0.8674, 0.4369, 0.6145], ["O", 0.2334, 0.7173, 0.8131], ["Nb", 0.1572, 0.2376, 0.7219], ["O", 0.6033, 0.6658, 0.9788], ["O", 0.8341, 0.4002, 0.4335], ["O", 0.2242, 0.6482, 0.5712], ["O", 0.1608, 0.7922, 0.9493], ["O", 0.6439, 0.2547, 0.6785], ["Nb", 0.1956, 0.1395, 0.928], ["O", 0.9978, 0.4483, 0.9147], ["O", 0.7992, 0.5433, 0.9527], ["Nb", 0.3605, 0.3463, 0.9248]]}, "structure_after_r2scan": {"lattice_angstrom": [[11.782, 0.0, 0.0], [0.0, 11.782, 0.0], [0.0, 0.0, 35.906]], "sites_fractional": [["Ga", 0.022, 0.0102, 0.3999], ["In", 0.2352, 0.2426, 0.4113], ["Ga", 0.944, 0.499, 0.4121], ["In", 0.2902, 0.7948, 0.4261], ["Ga", 0.5096, 0.0222, 0.4027], ["In", 0.7453, 0.2571, 0.4067], ["Ga", 0.5076, 0.4875, 0.4047], ["In", 0.7292, 0.7288, 0.418], ["As", 0.0986, 0.3754, 0.3719], ["As", 0.3781, 0.1361, 0.3657], ["As", 0.1323, 0.8611, 0.3711], ["As", 0.3848, 0.6363, 0.3761], ["As", 0.6198, 0.3748, 0.3616], ["As", 0.8844, 0.1283, 0.3686], ["As", 0.6188, 0.8717, 0.3718], ["As", 0.8752, 0.6411, 0.3681], ["Ga", 0.0047, 0.2537, 0.3273], ["In", 0.25, 0.9983, 0.3278], ["Ga", 0.0045, 0.7522, 0.3277], ["In", 0.2462, 0.5002, 0.3327], ["Ga", 0.498, 0.2495, 0.3254], ["In", 0.7491, 0.9962, 0.3287], ["Ga", 0.4991, 0.7489, 0.3296], ["In", 0.7559, 0.5075, 0.3259], ["As", 0.1151, 0.125, 0.2871], ["As", 0.385, 0.375, 0.2871], ["As", 0.1151, 0.625, 0.2871], ["As", 0.385, 0.875, 0.2871], ["As", 0.6151, 0.125, 0.2871], ["As", 0.885, 0.375, 0.2871], ["As", 0.6151, 0.625, 0.2871], ["As", 0.885, 0.875, 0.2871], ["Ga", 0.0, 0.0, 0.2461], ["In", 0.25, 0.25, 0.2461], ["Ga", 0.0, 0.5, 0.2461], ["In", 0.25, 0.75, 0.2461], ["Ga", 0.5, 0.0, 0.2461], ["In", 0.75, 0.25, 0.2461], ["Ga", 0.5, 0.5, 0.2461], ["In", 0.75, 0.75, 0.2461], ["As", 0.1151, 0.375, 0.2051], ["As", 0.385, 0.125, 0.2051], ["As", 0.1151, 0.875, 0.2051], ["As", 0.385, 0.625, 0.2051], ["As", 0.6151, 0.375, 0.2051], ["As", 0.885, 0.125, 0.2051], ["As", 0.6151, 0.875, 0.2051], ["As", 0.885, 0.625, 0.2051], ["Ga", 0.0, 0.25, 0.1641], ["In", 0.25, 0.0, 0.1641], ["Ga", 0.0, 0.75, 0.1641], ["In", 0.25, 0.5, 0.1641], ["Ga", 0.5, 0.25, 0.1641], ["In", 0.75, 0.0, 0.1641], ["Ga", 0.5, 0.75, 0.1641], ["In", 0.75, 0.5, 0.1641], ["As", 0.1151, 0.125, 0.123], ["As", 0.385, 0.375, 0.123], ["As", 0.1151, 0.625, 0.123], ["As", 0.385, 0.875, 0.123], ["As", 0.6151, 0.125, 0.123], ["As", 0.885, 0.375, 0.123], ["As", 0.6151, 0.625, 0.123], ["As", 0.885, 0.875, 0.123], ["Ga", 0.9964, 0.9989, 0.083], ["In", 0.2491, 0.2586, 0.0818], ["Ga", 0.0006, 0.4968, 0.0799], ["In", 0.2511, 0.7478, 0.0822], ["Ga", 0.5041, 0.0003, 0.082], ["In", 0.7529, 0.2472, 0.0807], ["Ga", 0.4956, 0.5011, 0.0823], ["In", 0.7518, 0.7463, 0.0826], ["As", 0.1092, 0.3633, 0.0384], ["As", 0.3913, 0.133, 0.0413], ["As", 0.1066, 0.8661, 0.0421], ["As", 0.3723, 0.6168, 0.0387], ["As", 0.6229, 0.3902, 0.0424], ["As", 0.8701, 0.0975, 0.0396], ["As", 0.615, 0.872, 0.0411], ["As", 0.8934, 0.6328, 0.041], ["Ga", 0.9603, 0.2151, 0.9931], ["In", 0.216, 0.0317, 0.0137], ["Ga", 0.0413, 0.76, 0.9847], ["In", 0.2276, 0.5046, 0.9947], ["Ga", 0.5041, 0.2702, 0.0048], ["In", 0.7933, 0.9155, 0.9977], ["Ga", 0.5002, 0.7407, 0.0039], ["In", 0.7132, 0.5588, 0.004], ["O", 0.4242, 0.9349, 0.4366], ["Zr", 0.5, 0.8815, 0.5752], ["Nb", 0.2809, 0.0096, 0.8519], ["O", 0.1011, 0.4119, 0.612], ["Nb", 0.095, 0.01, 0.4742], ["O", 0.2661, 0.2371, 0.6319], ["O", 0.3069, 0.3958, 0.7919], ["O", 0.3384, 0.9799, 0.8976], ["O", 0.2972, 0.3877, 0.8612], ["O", 0.4313, 0.5831, 0.7927], ["O", 0.363, 0.9063, 0.8248], ["O", 0.6803, 0.9894, 0.6742], ["O", 0.2402, 0.9918, 0.9575], ["O", 0.1169, 0.283, 0.7668], ["Nb", 0.7133, 0.1376, 0.9419], ["O", 0.2441, 0.5885, 0.651], ["O", 0.3503, 0.1812, 0.937], ["O", 0.2211, 0.0111, 0.6642], ["Zr", 0.8483, 0.1379, 0.6873], ["O", 0.846, 0.5953, 0.4491], ["O", 0.4224, 0.9242, 0.5315], ["O", 0.8545, 0.868, 0.6247], ["Zr", 0.3842, 0.0163, 0.4861], ["O", 0.6556, 0.1636, 0.8144], ["O", 0.7302, 0.5666, 0.5125], ["O", 0.3513, 0.1857, 0.4566], ["O", 0.4417, 0.123, 0.8522], ["O", 0.1296, 0.8035, 0.6881], ["Nb", 0.5996, 0.1047, 0.6337], ["O", 0.5271, 0.1052, 0.4899], ["Nb", 0.9884, 0.4176, 0.6495], ["O", 0.4561, 0.1488, 0.6613], ["O", 0.4052, 0.3946, 0.6653], ["O", 0.4951, 0.5899, 0.6079], ["O", 0.9646, 0.0874, 0.5759], ["O", 0.1714, 0.2818, 0.5462], ["O", 0.4077, 0.8152, 0.9683], ["Nb", 0.3281, 0.6332, 0.6075], ["Zr", 0.7387, 0.3238, 0.6355], ["Zr", 0.0813, 0.9677, 0.7012], ["O", 0.2657, 0.4849, 0.9337], ["Nb", 0.777, 0.8628, 0.6702], ["O", 0.6127, 0.2341, 0.6059], ["Zr", 0.1702, 0.4579, 0.5584], ["O", 0.7078, 0.9882, 0.9518], ["O", 0.2279, 0.9199, 0.4669], ["Zr", 0.829, 0.9779, 0.5835], ["O", 0.4873, 0.4315, 0.7329], ["O", 0.2611, 0.6521, 0.4638], ["O", 0.0275, 0.1497, 0.6933], ["O", 0.6657, 0.4711, 0.6538], ["O", 0.8589, 0.1799, 0.9525], ["Nb", 0.1957, 0.3042, 0.8145], ["Nb", 0.2872, 0.2795, 0.5022], ["Zr", 0.7332, 0.7424, 0.52], ["O", 0.0633, 0.5982, 0.9774], ["O", 0.91, 0.9751, 0.6842], ["O", 0.9789, 0.9451, 0.4483], ["O", 0.9982, 0.7423, 0.8082], ["O", 0.6079, 0.7709, 0.5544], ["O", 0.4891, 0.3225, 0.8961], ["Nb", 0.5859, 0.6058, 0.6491], ["Nb", 0.6512, 0.1068, 0.7674], ["O", 0.2602, 0.1149, 0.5139], ["O", 0.4557, 0.0145, 0.6131], ["O", 0.9173, 0.3676, 0.9886], ["Zr", 0.1438, 0.4586, 0.8913], ["Nb", 0.2981, 0.8469, 0.9348], ["O", 0.5379, 0.357, 0.8258], ["O", 0.6677, 0.1643, 0.891], ["O", 0.5664, 0.7715, 0.8247], ["O", 0.4555, 0.3692, 0.4339], ["Zr", 0.1399, 0.6444, 0.6961], ["O", 0.0877, 0.3732, 0.8431], ["O", 0.6746, 0.7406, 0.652], ["O", 0.2826, 0.4502, 0.5172], ["O", 0.1261, 0.1029, 0.4286], ["O", 0.3101, 0.2435, 0.7138], ["O", 0.6233, 0.5629, 0.4344], ["O", 0.1895, 0.2969, 0.9178], ["O", 0.384, 0.7818, 0.6043], ["Zr", 0.4008, 0.7323, 0.8407], ["Zr", 0.4806, 0.2747, 0.701], ["O", 0.1317, 0.3617, 0.6812], ["O", 0.4085, 0.3641, 0.9755], ["O", 0.4371, 0.5732, 0.8626], ["O", 0.4386, 0.2969, 0.511], ["Nb", 0.6363, 0.7884, 0.7801], ["O", 0.1432, 0.0844, 0.8875], ["O", 0.5303, 0.1752, 0.7454], ["O", 0.552, 0.7024, 0.7477], ["O", 0.0813, 0.5314, 0.5178], ["O", 0.313, 0.4528, 0.5983], ["O", 0.1729, 0.0662, 0.7366], ["O", 0.0985, 0.1521, 0.9756], ["O", 0.2824, 0.5992, 0.7272], ["O", 0.1003, 0.9639, 0.528], ["Nb", 0.1213, 0.742, 0.8409], ["O", 0.8294, 0.8703, 0.5437], ["O", 0.7879, 0.1396, 0.6332], ["O", 0.4836, 0.6212, 0.6864], ["O", 0.1548, 0.8923, 0.8524], ["O", 0.7842, 0.7393, 0.7846], ["Nb", 0.2643, 0.3889, 0.6444], ["O", 0.3339, 0.7621, 0.8896], ["Nb", 0.309, 0.0803, 0.6296], ["O", 0.9137, 0.8289, 0.9698], ["O", 0.2226, 0.0658, 0.5877], ["O", 0.0179, 0.6471, 0.7379], ["Nb", 0.5548, 0.2194, 0.8585], ["O", 0.004, 0.5604, 0.6679], ["O", 0.6603, 0.3384, 0.4698], ["O", 0.0443, 0.1498, 0.5006], ["Nb", 0.1008, 0.1085, 0.5484], ["O", 0.8224, 0.789, 0.714], ["Nb", 0.7342, 0.495, 0.4657], ["O", 0.6081, 0.2075, 0.9719], ["O", 0.6998, 0.7891, 0.4711], ["Nb", 0.4344, 0.5751, 0.7389], ["O", 0.591, 0.1542, 0.4227], ["O", 0.7811, 0.1371, 0.74], ["Nb", 0.4162, 0.4555, 0.8298], ["Nb", 0.9333, 0.761, 0.7582], ["O", 0.2382, 0.1556, 0.8246], ["O", 0.0699, 0.5331, 0.4397], ["Nb", 0.1791, 0.5247, 0.4752], ["O", 0.8773, 0.3116, 0.6751], ["O", 0.6332, 0.9457, 0.7681], ["Nb", 0.9406, 0.4961, 0.9614], ["O", 0.6546, 0.9935, 0.5937], ["O", 0.0048, 0.8944, 0.7482], ["O", 0.1127, 0.6235, 0.875], ["O", 0.2117, 0.3573, 0.4605], ["Nb", 0.5243, 0.2489, 0.4637], ["O", 0.8697, 0.4146, 0.6139], ["O", 0.2479, 0.7023, 0.8146], ["Nb", 0.1577, 0.2168, 0.7216], ["O", 0.6024, 0.6605, 0.9788], ["O", 0.8395, 0.392, 0.4328], ["O", 0.2244, 0.6309, 0.5711], ["O", 0.1676, 0.7798, 0.951], ["O", 0.6477, 0.2332, 0.6779], ["Nb", 0.1925, 0.1342, 0.9315], ["O", 0.9974, 0.4428, 0.9164], ["O", 0.8022, 0.5493, 0.9517], ["Nb", 0.3584, 0.3386, 0.9273]]}, "definitions": "The barrier for holes is the channel's valence edge less the insulator's, and that for electrons is the insulator's conduction edge less the channel's. By our own rule, the glass's valence edge passes over one filled level for every 20 anions, which in oxides usually puts it 0.2 to 0.7 eV under the highest, and with nitrogen can put it further. Its conduction edge passes over up to as many empty levels that are spread over fewer than ten atoms.", "run_times": ["r²SCAN and HSE06 on the channel's crystal in our DFT code (8 atoms): 279 s on 16 vCPUs (AMD EPYC).", "melt, quench and vibrations of the glass with PET-MAD, 6 runs (97 atoms): 950 to 1,126 s each on 4 vCPUs (Intel Xeon).", "r²SCAN relaxation of the glass in our DFT code, 6 runs (97 atoms): 210 to 1,498 s each on 16 vCPUs (AMD EPYC, Intel Xeon).", "levels of the glass in our DFT code, once with HSE06 and twice with dielectric-dependent PBE0, 6 runs (97 atoms): 181 to 534 s each on 16 vCPUs (AMD EPYC, Intel Xeon).", "melt and quench of the insulator on the channel with PET-MAD, 10 runs (234 atoms): 508 to 1,313 s each on 16 vCPUs (AMD EPYC, Intel Xeon).", "r²SCAN relaxation of the stack in our DFT code, 10 runs (234 atoms): 307 to 776 s each on 16 vCPUs (AMD EPYC, Intel Xeon)."]}